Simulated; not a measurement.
{"formula": "Sc2Hf2Ag", "space_group": "I4/mmm", "property": "orbital make-up of the electronic states", "method": {"name": "r²SCAN, with Löwdin's projections of the states", "program": "our DFT code", "known_error": "In our tests on 61 crystals, our DFT code and VASP agreed within 0.05 eV on a centre and 1 point on a share nine times in ten, but another choice of orbitals often changes a share by 10 to 60% of itself, and typically moves a centre by 0.1 eV, or by 0.3 for an early metal's d and 0.7 for a metal's p."}, "notes": ["Our DFT code projects the states on free atoms' orbitals, made orthogonal by Löwdin's method, and our own script averages over energy, so counts and shares are approximate.", "A shell's centre is the mean energy of the middle 80% of its filled states, over all its element's atoms, and its marks are the means around their 10% and 90% points. Its count includes its share of the bonds, so a formally empty shell has one too.", "Energies are from the Fermi level, and states are counted down to −12 eV, or −17 for Sc 3d and Hf 5d. A shell may have gaps between its marks, so its centre is a mean and needn't be a level. Weight in a distant band can pull a mark far out, and the centre too.", "Densities of states are of both spins, and are converged to about 5%, except beside narrow peaks and in dips. Those at the Fermi level are averaged over about 0.1 eV, so beside a steep edge they take in its tail.", "The rest of the states lies in shells that aren't named, such as most elements' outer s, or in no orbital, as between the atoms. Most metals' empty p shells aren't projected on, so their neighbours' counts and shares take in part of that weight.", "The d shell of Sc is wide enough to take in part of the neighbours' states, so its weight in the filled states and at the Fermi level can be too high.", "These states are calculated without spin–orbit coupling, which would split Hf 5d."], "caution": "The crystal's structure or ground state is in some doubt; see the notes after the results.", "values": {"filled_shells": {"Sc 3d": {"electrons_per_atom": 1.8, "centre_eV": -1.22, "lower_mark_eV": -4.1, "upper_mark_eV": -0.2}, "Hf 5d": {"electrons_per_atom": 3.1, "centre_eV": -1.43, "lower_mark_eV": -3.0, "upper_mark_eV": -0.4}, "Ag 4d": {"electrons_per_atom": 9.8, "centre_eV": -5.31, "lower_mark_eV": -5.8, "upper_mark_eV": -4.7}}, "states_at_the_fermi_level_per_eV_per_atom": 0.96, "mean_states_per_eV_per_atom_in_ranges_from_the_fermi_level": {"−1.5 to 0 eV": 0.98, "−0.3 to 0 eV": 0.9, "0 to 0.3 eV": 1.18, "0 to 1.5 eV": 1.11}, "shares_at_the_fermi_level_percent": {"Sc 3d": 45, "Hf 5d": 35, "Ag 4d": 1, "the rest": 20}, "states_at_the_fermi_level_per_eV_per_atom_of_its_element": {"Sc 3d": 1.07, "Hf 5d": 0.83, "Ag 4d": 0.041}}, "structure": {"cell": {"a": 3.201, "c": 21.323}, "sites": [["Sc", "4e", 0, 0, 0.4094], ["Hf", "4e", 0, 0, 0.2], ["Ag", "2a", 0, 0, 0]], "relaxed_in": "r²SCAN", "starting_structure": "a calculated one from the Alexandria database"}, "ground_state": {"method": "r²SCAN", "program": "our DFT code", "energy_above_hull_meV_per_atom": 54, "magnetic_order": "ferromagnetic", "kind_of_order_is_decided_in_this_method": false}, "notes_on_the_results": {"notes": ["Within 1.5 eV of the Fermi level the density of states, per eV and atom and averaged over about 0.1 eV, is highest (1.34) at −0.40 eV. Within 1.5 eV of the Fermi level it is lowest (0.77) at −0.75 eV.", "The remaining notes are on the crystal's structure and ground state.", "The magnetic order is undecided, since the lowest states are too close to rank with confidence. DFT often gives a metal weak moments that the real one lacks, so this one's may not be real."]}, "run_times": {"this_property": ["Our DFT code, r²SCAN single point with density of states (5 atoms, 11×11×11 k-mesh, 21×21×21 k-mesh for the density of states, spin-polarised): 71 s on 16 vCPUs (Intel Xeon)."]}}